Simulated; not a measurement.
{"film": "amorphous In–Si oxide (In:Si = 5:1)", "defect": "one added H", "series": "Added H atoms in amorphous In–Si oxide (In:Si = 5:1), from site to site", "method": "Plane-wave PAW DFT in our DFT code, at the one k-point (¼, ¼, ¼) and at the film's own fixed lattice. r²SCAN found the structures, with the middle of a smooth cutoff at 330 eV in the searches and then at 540 eV. HSE06, DD-PBE0 and HISS are single points at those structures, at 510 eV. DD-PBE0 has 1/ε∞ = 0.274 of exact exchange, by the film's calculated ε∞, and HISS is a double range-separated hybrid. An even number of electrons was relaxed without spin, and then tested for a lower magnetic state in r²SCAN, but in the hybrids only at saddles with a narrow gap. \"HSE06, relaxed\" is no single point, but has each structure converged again in HSE06. At each charge DFT relaxed starting structures about the site, and for a full shell that stayed there a learned potential proposed more. The lowest form at the site was taken, which needn't be the lowest in the cell. Where hops were searched, it then settled, step by step, into any lower minimum that it reaches with its electrons kept, either over less than 0.2 eV or, if that minimum is no hop away, by a way no higher than its lowest hop. Values are for the settled form unless they say otherwise. H was searched throughout one sphere, of radius 3.5 Å about an O, so its forms lie at different places. At +1 it's a hydroxyl. At −1 it was searched as H⁻ on metal, and separately as a hydroxyl beside two electrons that metals trap within 4.2 Å of the H, and a level takes the lower of those in each method unless it says otherwise. That second search mostly began by drawing two metals together as the O between them made way, or by making room for a lone pair on any Sn, Sb or Ge. It had no learned potential, hops or settling, so how fast its form arises is unknown, and charge 0 wasn't started from it. A formation energy has the Fermi level at the conduction edge, counts O from ½O₂ and H from ½H₂ at rest, and has Kumagai and Oba's correction for a charge's images. A level (q/q′) is the Fermi level at which those charges tie. Levels are counted from the same method's conduction edge in the perfect cell, with its atoms at rest, so a negative one is in the gap and a positive one in the band. That edge is at Γ, from a 2×2×2 mesh. Electrons that spread over more than a quarter of the atoms are the band's, and give no value. Atoms' shares and charges, lengths and harmonic wavenumbers are r²SCAN's. A free energy adds the ideal gas and three modes for each atom that comes or goes, and no other change in the film's vibrations or edges. To see whether the glass itself had relaxed, each full shell's form was undone, with any missing O put back in the best of up to 25 holes. A form one hop away wasn't, and may include such a gain. It's the end of one of the lowest few hops, and others may end lower. A metal counts as bonded to O and to H within 2.65 and 2.45 Å for In and 2.15 and 1.95 Å for Si. A bond to O is broken or made if it passes that by 0.15 Å on both sides. Coordinates are in Å from the O, the vacant site, the H or the middle of two H.", "film's_making": "The film is modelled by 6 cubic and periodic cells of 155 atoms, with no surface and no hydrogen of their own. They're fully oxidised (In at +3, Si at +4), so no cation dopes them, and they have no carriers. A learned potential cooled each from a melt, at 30 K/ps from 1,900 to 700 K, at no pressure. Its cations began mixed at random, and cells so small can't show whether they would separate. r²SCAN relaxed the cells to zero pressure, though a cube keeps a shear stress, mostly of 1 to 2 GPa, and aged them: it put a vacancy (neutral, and +2) or a proton at each O, or a hydride beside each metal atom, relaxed, undid that and relaxed again, and kept forms that were over 0.04 eV lower with no O–O or metal–metal bond. A wider search can still find lower ones. A sputtered or ALD film isn't made so, and its structure may differ.", "known_errors": "A random sample of defects was repeated, across some tens of amorphous oxides of In or Sn with various other cations. At the same structures, 34 r²SCAN levels differed in VASP by 0.03 eV, and 70 formation energies by 0.05 (root mean squares; 2 and 4% of the gap). From each method's conduction edge, 136 levels lay on average 0.53 eV higher in r²SCAN than in the RPA with G₀W₀'s edge, and 0.38 higher in HSE06 (20 and 14% of G₀W₀'s gap). DD-PBE0's and HISS's differed from the RPA's by 2 and 4% of it (root mean squares), though their gaps are 19 and 23% wider. None of those was a one-electron level, or that of a hydroxyl's own search. At 16 sites in ten oxides with other cations than In, Ga and Zn, about 50% more starts were added to r²SCAN's search for a hydroxyl at −1. Fourteen kept their energy within 0.05 eV. One came out 0.09 eV higher, and one 0.74 lower, which lowers its level by about a third of r²SCAN's gap. The following tests are of the same methods in amorphous In–Ga–Zn oxides. At 34 sites r²SCAN's search was repeated with twice the effort and another seed. Of their 60 forms, 49 kept their energy within 0.05 eV. Seven came out lower, by up to 0.4 eV (about 30% of r²SCAN's gap), and four higher, by up to 0.75. Forms in five compositions were relaxed again in cells eight times as large, in r²SCAN at the lower cutoff and with no new search. Some bare vacancies then gave their electrons to the band, and fell by 0.4 to 1.5 eV (30% of r²SCAN's gap or more), so the small cell can hold forms that a film wouldn't. They were all three neutral ones whose filled level lay within 0.3 eV of the conduction edge, three of 13 from there to 0.7, and seven of nine at +1 within 0.6, but none of 13 deeper forms. With electrons kept at the defect, 39 levels moved by 0.05 eV (root mean square; 4% of that gap), and 81 formation energies by 0.06, but 20 others, in which more than five atoms move over 0.5 Å, by 0.18 (15%). Those tests were made before the hydroxyl was searched at −1. With about twice the starts its energy stayed within 0.05 eV at 17 of 24 sites, fell at six, by up to 0.3 eV (about 25% of r²SCAN's gap), and rose at one, by 0.4. A site then also starts from the whole cell's other minima, which lowered about one in eight, by a median of 0.3 eV and up to 1.2. Others may be missed by as much. In cells eight times as large, 20 forms with two electrons trapped beside one H were relaxed again too. Five of the nine whose filled level lay over r²SCAN's conduction edge or within 0.3 eV of it gave them to the band, but none of 11 deeper ones. With their electrons kept, their levels moved by 0.05 eV (root mean square; 3% of r²SCAN's gap). With the hydroxyl, 13 r²SCAN levels differed in VASP by 0.02 eV (2% of the gap), and 11 lay on average 0.57 eV over the RPA's, HSE06's 0.36 over, DD-PBE0's 0.04 under and HISS's 0.06 over (19, 12, 1 and 2% of G₀W₀'s gap). The correction for images puts its whole charge at the H, which by a model of two point charges lowers its level by about 0.02 eV.", "lab_check": "Nothing that this method gives for defects in this film has been checked against measurements. Against six measured amorphous oxides with Sn or Mg, HSE06's gaps were on average 31% too narrow, and HISS's and DD-PBE0's 12 and 15% off (root mean squares). What follows is of the same method in oxides of In, Ga and Zn alone. We found no measured thermodynamic level or formation energy of this defect in an amorphous film, so those and their trends with composition are unchecked. r²SCAN and HSE06 make H a shallow donor in crystalline ZnO, In₂O₃ and β-Ga₂O₃, as H or muonium is observed to be, while DD-PBE0 and HISS put its (+1/−1) level 0.3 eV under β-Ga₂O₃'s conduction edge. In dense amorphous InGaZnO₄ each method makes the lowest H⁺ stabler than the lowest H⁻ up to the conduction edge, in all eight cells, and in HSE06 no neutral atom was stable at any of 58 sites, as measured carriers and muons imply. A hydroxyl beside two trapped electrons, which was searched after that check, is stabler than the cell's lowest H⁺ at the edge in one of them in DD-PBE0 and HISS, and in none in r²SCAN or HSE06. With no bar set, H⁻'s filled level there (at the 50 or so sites where it stood out from the valence band) was on average 27% shallower in HSE06 than a measured state that grows with H but may be OH's, and 3 to 6% deeper in HISS and DD-PBE0. Five of hydrogen's harmonic wavenumbers in crystalline ZnO and In₂O₃ were 5.3% from measured ones in r²SCAN (root mean square, with the stretches' anharmonicity taken out), which just misses our bar of 5%. HSE06's gap of amorphous InGaZnO₄ is 21% under measured ones, and DD-PBE0's and HISS's are 8 to 9% over.", "cell": {"atoms": "In50 Si10 O95", "side_Å": 12.62, "film's_density_g/cm³": 6.14}, "site": "cell 6, site 98, an O that was chosen at random, apart from its cell's others", "cell's_gap_eV": {"r²SCAN": 1.28, "HSE06": 2.3, "DD-PBE0": 3.24, "HISS": 3.28, "HSE06, relaxed": 2.37}, "calculated_static_permittivity_in_the_correction": 13.7, "charges": [{"charge": "+1", "starting_structures": "57, of which 12 went to another place or bonding", "hydrogen_is": "a hydroxyl", "hydrogen": [{"nearest_O_Å": 1.012, "next_O_Å": 1.58, "between_those_O_Å": 2.58, "nearest_O's_metals": "In at 2.20 Å (5 O), In at 2.23 Å (6 O), In at 2.25 Å (6 O)", "Bader_charge_e": 0.62}], "from_the_chosen_site_Å": 1.68, "film's_change": {"furthest_move": "In by 0.56 Å", "move_over_0.5_Å": "1 In", "bonds_broken": "4 In–O", "bonds_made": "1 In–O"}, "atoms_within_3.5_Å_xyz": "H 0.00 0.00 0.00; O 0.18 0.26 -0.96; O -0.05 -0.47 1.50; In 1.31 1.12 1.79; In -0.21 -1.70 -1.97; O -1.34 -2.32 -0.37; O 2.72 0.23 0.37; In -1.26 1.65 -1.87; In 2.09 1.41 -1.24; In 0.23 -2.54 1.29; O -2.78 0.91 -0.58; O -0.74 1.93 2.19; In -2.87 -1.12 0.25; O 1.27 -2.78 -0.60; O 1.65 2.74 0.54; O -1.67 -0.07 -3.05; In -1.18 -0.05 3.27", "H's_wavenumbers_cm⁻¹": [2764, 1271, 1045], "formation_energy_eV": {"r²SCAN": -1.13, "HSE06": -1.0, "DD-PBE0": -0.61, "HISS": -0.66, "HSE06, relaxed": -0.96}, "of_which_the_images'_correction_in_r²SCAN_eV": 0.11, "to_add_for_a_free_energy_eV": {"for its H, against 0.05 bar of H₂": {"100 °C": 0.43, "250 °C": 0.56}}}, {"charge": "0", "searched_without": "any start from the hydroxyl beside trapped electrons, which with one electron may be a form too, and the lowest", "starting_structures": "2, of which 2 gave electrons to the conduction band", "no_form": "r²SCAN found none here, and the hybrids weren't tried."}, {"charge": "−1", "searched_as": "H⁻ on metal", "starting_structures": "45, of which 3 went to another place or bonding and 18 gave electrons to the conduction band", "hydrogen_is": "H on metal", "hydrogen": [{"nearest_O_Å": 2.528, "its_metals": "In at 1.84 Å (5 O), In at 1.85 Å (5 O)", "Bader_charge_e": -0.44}], "from_the_chosen_site_Å": 3.41, "film's_change": {"furthest_move": "O by 0.62 Å", "move_over_0.5_Å": "3 O", "bonds_broken": "5 In–O", "bonds_made": "4 In–O"}, "atoms_within_3.5_Å_xyz": "H 0.00 0.00 0.00; In -0.79 1.04 -1.30; In 0.22 -1.81 -0.31; O -2.02 1.48 0.36; O 0.90 2.30 -0.57; O 1.26 -1.63 1.49; O -1.13 -1.24 -2.02; O -1.62 -1.78 1.26; O 1.65 -1.33 -1.79; O 0.35 1.99 2.42; O 0.28 0.87 -3.07; In -0.17 -1.56 2.95; In -3.30 -0.21 0.75; Si 2.53 2.25 -0.34; O 3.34 0.86 -0.04", "H's_wavenumbers_cm⁻¹": [1686, 1135, 636], "highest_filled_Kohn–Sham_level_with_over_8%_on_H,_where_near_or_over_the_valence_edge_eV": {"r²SCAN": -1.03, "HSE06": -1.84, "DD-PBE0": -2.73, "HISS": -2.64}, "formation_energy_eV": {"r²SCAN": 1.7, "HSE06": 1.56, "DD-PBE0": 1.15, "HISS": 1.13}, "of_which_the_images'_correction_in_r²SCAN_eV": 0.07, "a_lower_form_one_hop_away": {"hop": "H moves among the metals", "barrier_in_r²SCAN_eV": 1.64, "formation_energy_eV": {"r²SCAN": 1.64, "HSE06": 1.51, "DD-PBE0": 1.11, "HISS": 1.14, "HSE06, relaxed": 1.46}}, "to_add_for_a_free_energy_eV": {"for its H, against 0.05 bar of H₂": {"100 °C": 0.33}}}, {"charge": "−1", "searched_as": "a hydroxyl beside two trapped electrons", "starting_structures": "92, of which 63 gave electrons to the conduction band, 6 went to another place or bonding and 12 trapped their charge elsewhere in the film. The structure given was relaxed from a minimum of another search in this cell", "hydrogen_is": "a hydroxyl", "hydrogen": [{"nearest_O_Å": 0.968, "next_O_Å": 2.33, "between_those_O_Å": 2.85, "nearest_O's_metals": "In at 2.21 Å (6 O), In at 2.23 Å (6 O), In at 2.33 Å (7 O)", "Bader_charge_e": 0.57}], "trapped_electrons": {"of_the_highest_filled_level": "In with 4 O has 22% (and gains 0.68 e), In with 5 O has 12% (and gains 0.38 e)", "closest_of_those_metals": "In–In at 2.77 Å, against 3.37 in the perfect film"}, "from_the_chosen_site_Å": 3.15, "film's_change": {"furthest_move": "O by 2.91 Å", "move_over_0.5_Å": "6 O", "bonds_broken": "9 In–O", "bonds_made": "7 In–O and 1 Si–O"}, "atoms_within_3.5_Å_xyz": "H 0.00 0.00 0.00; O 0.35 0.84 0.34; O 1.03 -0.67 -1.98; O -1.18 -2.15 -0.36; O -2.08 1.17 -0.81; O 1.53 -1.65 1.22; In -1.41 1.63 1.46; In 1.06 -2.27 -0.73; In -0.34 2.29 -1.35; In 2.32 0.45 1.25; O -2.44 -0.18 1.71; Si 2.21 0.41 -2.11; In -2.60 -0.89 -1.60; O 3.11 0.50 -0.75; O 1.55 1.85 -2.42; In -2.00 -2.22 1.69", "H's_wavenumbers_cm⁻¹": [3702, 952, 664], "trapped_electrons'_Kohn–Sham_level_eV": {"r²SCAN": -0.36, "HSE06": -0.9, "DD-PBE0": -1.72, "HISS": -1.41, "HSE06, relaxed": -1.03}, "formation_energy_eV": {"r²SCAN": 1.48, "HSE06": 1.26, "DD-PBE0": 0.89, "HISS": 1.06, "HSE06, relaxed": 1.2}, "of_which_the_images'_correction_in_r²SCAN_eV": 0.04, "relaxed_at_+1,_in_r²SCAN_at_the_lower_cutoff": {"over_the_form_given_at_+1_eV": 1.14, "film's_furthest_atom_from_its_first_place_Å": 3.25}}], "level_(+1/−1)_from_the_conduction_edge_eV": {"r²SCAN": 1.3, "HSE06": 1.13, "DD-PBE0": 0.75, "HISS": 0.86, "HSE06, relaxed": 1.08}, "that_level_with_each_form_at_−1_eV": {"searched as H⁻ on metal": {"r²SCAN": 1.41, "HSE06": 1.28, "DD-PBE0": 0.88, "HISS": 0.9}, "searched as a hydroxyl beside two trapped electrons": {"r²SCAN": 1.3, "HSE06": 1.13, "DD-PBE0": 0.75, "HISS": 0.86, "HSE06, relaxed": 1.08}}, "that_level_with_the_lower_forms_one_hop_away_eV": {"r²SCAN": 1.3, "HSE06": 1.13, "DD-PBE0": 0.75, "HISS": 0.86, "HSE06, relaxed": 1.08}, "stable_charge_at_the_conduction_edge,_before_any_hop": {"r²SCAN": "+1", "HSE06": "+1", "DD-PBE0": "+1", "HISS": "+1", "HSE06, relaxed": "+1"}, "those_methods_agree_on_it": true, "repeats": [{"method": "r²SCAN in VASP 6.6.1, with its usual PAW potentials (In_d, Si, O and H), at 600 eV and at the same k-point and structures. Where a filled level lies within 0.5 eV of the conduction edge, the lower of a singlet and a triplet is taken. A charged cell's PBEsol start warns of BRMIX, as it begins from neutral atoms. The gases, the alignment, the gap and the edge are VASP's own, the last two from a run at Γ alone.", "cell's_gap_eV": 1.27, "formation_energy_by_charge,_with_the_first_form_at_−1_eV": {"+1": -1.11, "−1": 1.73}, "level_(+1/−1)_with_the_first_form_at_−1,_from_the_conduction_edge_eV": 1.42}], "notes": ["In the first form at −1, relaxing in HSE06 led to another structure, with a move of 0.6 Å, so that has no value.", "In the second form at −1, a start whose charge was trapped further off, and so doesn't count as this defect's, lay 0.1 eV lower in the search.", "In the second form at −1, the film doesn't go back once the defect is undone, but in r²SCAN stays 1.30 eV over where it began."], "note_on_the_runs": "A run of rough relaxations has up to four, with the time of all and the steps of the longest.", "run_times": ["rough r²SCAN relaxations of a search, in our DFT code, 59 runs (155 to 156 atoms): 57 to 1,125 s each on 4 vCPUs (AMD EPYC, Intel Xeon).", "relaxations with a learned potential, and not DFT, 2 runs (156 atoms): 6 to 7 s each on one shared H100.", "r²SCAN relaxation and single point, in our DFT code, 7 runs (155 to 156 atoms): 138 to 259 s each on 8 vCPUs (AMD EPYC).", "single points in HSE06, DD-PBE0, HISS, with the search for lower states, in our DFT code, 4 runs (155 to 156 atoms): 40 to 50 s each on one H100.", "HSE06 relaxation and single point, in our DFT code, 4 runs (155 to 156 atoms): 22 to 36 s each on one H100.", "r²SCAN force constants by finite differences, in our DFT code, 3 runs (156 atoms): 309 to 393 s each on 8 vCPUs (AMD EPYC, Intel Xeon).", "the molecule H₂ in each method, in our DFT code (2 atoms): 158 s on 8 vCPUs (AMD EPYC).", "single points in r²SCAN, HSE06, DD-PBE0, HISS, with the search for lower states, in our DFT code (155 atoms): 106 s on one H100.", "single points in HSE06, with the search for lower states, in our DFT code (155 atoms): 36 s on one H100."]}